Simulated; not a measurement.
{"formula": "Ba3Al2N4", "space_group": "C2/c", "property": "orbital make-up of the electronic states", "method": {"name": "r²SCAN, with Löwdin's projections of the states", "program": "our DFT code", "known_error": "In our tests on 61 crystals, our DFT code and VASP agreed within 0.05 eV on a centre and 1 point on a share nine times in ten, but another choice of orbitals often changes a share by 10 to 60% of itself, and typically moves a centre by 0.1 eV, or by 0.3 for an early metal's d and 0.7 for a metal's p."}, "notes": ["Our DFT code projects the states on free atoms' orbitals, made orthogonal by Löwdin's method, and our own script averages over energy, so counts and shares are approximate.", "A shell's centre is the mean energy of the middle 80% of its filled states, over all its element's atoms, and its marks are the means around their 10% and 90% points. Its count includes its share of the bonds, so a formally empty shell has one too.", "What a shell has below the lowest energy that is counted, as in the 2s bands of N, O and F, is left out, so its count can be short.", "Energies are from the valence-band top, and states are counted down to −12 eV, or −17 for Ba 5p. A shell may have gaps between its marks, so its centre is a mean and needn't be a level. Weight in a distant band can pull a mark far out, and the centre too.", "The shares of the highest filled and the lowest empty state are means over any states that are degenerate with them. Those within 0.3 eV can differ, since a flatter band nearby can outweigh that state.", "The rest of the states lies in shells that aren't named, such as most elements' outer s, or in no orbital, as between the atoms. Most metals' empty p shells aren't projected on, so their neighbours' counts and shares take in part of that weight.", "The empty d shell of Ba is projected on for the shares, and not for the counts.", "The d shell of Ba is wide enough to take in part of the neighbours' states, so its weight in the filled states can be too high.", "These states are calculated without spin–orbit coupling, which would split Ba 5p.", "The remaining notes are on the crystal's structure and ground state.", "The gap in r²SCAN is typically 20 to 30% too narrow, by our tests."], "caution": "The crystal's structure or ground state is in some doubt; see the notes after the results.", "structure": {"cell": {"a": 11.891, "b": 8.98, "c": 5.905, "beta": 93.45}, "sites": [["Ba", "4e", 0, 0.1007, 0.25], ["Ba", "8f", 0.1244, 0.3622, 0.5726], ["Al", "8f", 0.2138, 0.1181, 0.9362], ["N", "8f", 0.1352, 0.2977, 0.0196], ["N", "8f", 0.1871, 0.0514, 0.629]], "relaxed_in": "r²SCAN", "starting_structure": "a guess, made by putting other elements into a known structure and scaling its cell"}, "values": {"filled_shells": {"Ba 5p": {"electrons_per_atom": 5.9, "centre_eV": -12.5, "lower_mark_eV": -14.1, "upper_mark_eV": -11.1}, "Al 3p": {"electrons_per_atom": 1.0, "centre_eV": -2.64, "lower_mark_eV": -7.2, "upper_mark_eV": -1.2}, "N 2p": {"electrons_per_atom": 4.6, "centre_eV": -1.6, "lower_mark_eV": -3.8, "upper_mark_eV": -0.3}}, "shares_within_0.3_eV_of_the_valence_band_top_percent": {"N 2p": 85, "Ba 5d": 7, "Al 3p": 1, "the rest": 7}, "shares_within_0.3_eV_of_the_conduction_band_bottom_percent": {"Ba 5d": 79, "N 2p": 12, "Al 3p": 1, "the rest": 7}, "shares_of_the_highest_filled_state_percent": {"N 2p": 89, "Ba 5d": 3, "Al 3p": 1, "the rest": 7}, "shares_of_the_lowest_empty_state_percent": {"Ba 5d": 80, "N 2p": 9, "Al 3p": 1, "the rest": 9}}, "ground_state": {"method": "r²SCAN", "program": "our DFT code", "energy_above_hull_meV_per_atom": 91, "magnetic_order": "none"}, "notes_on_the_results": {"notes": ["The highest energy at which Ba 5p holds most of the states is −10.91 eV, and the next band begins 5.45 eV above that.", "The remaining notes are on the crystal's structure and ground state.", "The crystal's relaxation moved far from the starting structure.", "The crystal lies 91 meV per atom above another structure of this formula, one from the Materials Project in space group Pnna."]}, "run_times": {"this_property": ["Our DFT code, r²SCAN single point with density of states, 2 runs (18 atoms, 80 k-points, 640-point k-mesh for the density of states): 38 to 42 s each on 16 vCPUs (AMD EPYC).", "Of these, the runs added for the analysis of the shells (methods run: r²SCAN) used 10 vCPU-minutes.", "Of these, the runs added for the analysis of the band edges (methods run: r²SCAN) used 11 vCPU-minutes.", "A calculation may also rest on runs that weren't added for it."]}}